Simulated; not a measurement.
{"formula": "SnGeS3", "space_group": "P2_1/c", "property": "point defect", "of": {"defect": "Al on Ge's site"}, "method": {"name": "HSE06 supercell at one k-point, with the atoms held where r²SCAN+rVV10 left them after a search in PBEsol, and corrected for its size", "program": "VASP 6.6.1, with our DFT code for the band gap and the permittivities, and pydefect 0.10.1 for the correction", "known_error": "Only two deep acceptors' levels were checked, which were 0.06 and 0.13 eV deeper than measured; it binds localised holes less deeply than our study in r²SCAN, by up to 2 eV in the widest gaps."}, "notes": ["Charges from +1 to −1 were calculated, in a supercell of 60 atoms whose images lie 10.1 Å apart. There, at one mean-value k-point, away from Γ, VASP relaxed eight defect structures with PBEsol, and then, with r²SCAN+rVV10, the best at each charge that the defect held. A relaxation stops, often at its first step in the second functional, once it is predicted to gain under 4 meV more in the first or 8 meV in the second, and that gain is counted. One that runs out of steps may have up to 50 meV left. The size correction (after Kumagai and Oba) uses a static permittivity of 9 to 57 by axis.", "VASP then ran HSE06 on three of the defect's structures and on the perfect cell, with the atoms held. Those are the states that were stable in r²SCAN or might become so, and the hybrid hasn't tested any other charge. The valence-band top is the perfect cell's highest level, moved by r²SCAN's step from its k-point to the true top, and the gap of 2.2 eV is HSE06's by our DFT code. These values leave out spin–orbit coupling, which hardly changes the ground state's gap.", "Only the nearest neighbours are listed, so longer bonds may be left out.", "The remaining notes are on the crystal's structure and ground state.", "The gap in r²SCAN+rVV10 is typically 20 to 30% too narrow, by our tests."], "caution": "The crystal's structure or ground state is in some doubt; see the notes after the results.", "values": {"host_band_gap_eV": 2.17, "stable_charges": [0, -1], "further_charges_may_be_stable": true, "transition_levels": [{"charges": "0/-1", "above_valence_band_eV": 0.08, "below_conduction_band_eV": 2.09}]}, "structure": {"cell": {"a": 7.312, "b": 10.14, "c": 6.849, "beta": 105.2}, "sites": [["Sn", "4e", 0.1234, 0.0802, 0.2743], ["Ge", "4e", 0.3177, 0.7093, 0.4966], ["S", "4e", 0.0529, 0.6769, 0.9196], ["S", "4e", 0.2225, 0.5054, 0.415], ["S", "4e", 0.4907, 0.2159, 0.6873]], "relaxed_in": "r²SCAN+rVV10", "starting_structure": "a measured one from the Crystallography Open Database"}, "ground_state": {"method": "r²SCAN+rVV10", "program": "our DFT code", "energy_above_hull_meV_per_atom": 0, "magnetic_order": "none"}, "notes_on_the_results": {"notes": ["As the Fermi level rises through the gap, the defect's charge goes from 0 to −1. (0/−1) lies 0.08 eV above the valence-band top and 2.09 eV below the conduction-band bottom. No positive state was found to be stable in the gap (but no starting structure put a second hole into the first one's distortion).", "Counting from the valence-band top, the study from r²SCAN+rVV10's energies, in the same gap, has (0/−1) at 0.20 eV. That study's energy at a charge of 0 isn't plain r²SCAN's, whose self-interaction tends to spread a carrier. The trapped hole's energy is taken from its orbital, as calculated in the same structure without that carrier.", "At a charge of −1, it has 4 S at 2.23 to 2.26 Å, where Ge had 4 S at 2.20 to 2.25 Å. At a charge of 0, with one unpaired electron and 67% of the atoms' spin on one Sn and three S, it has 4 S at 2.25 Å, where Ge had 4 S at 2.20 to 2.25 Å.", "The remaining notes are on the crystal's structure and ground state.", "Learned potentials relaxed some other structures of this formula and put them higher, and DFT didn't calculate them, so one may still be lower."]}, "run_times": {"this_property": ["Our DFT code, r²SCAN single point (20 atoms, 20 k-points): 8 s on 4 vCPUs (AMD EPYC).", "Our DFT code, r²SCAN single point (20 atoms, 90 k-points): 15 s on 16 vCPUs (AMD EPYC).", "Our DFT code, r²SCAN single point with band energies, 2 runs (20 atoms, 20 k-points): 9 s (bands at 30 k-points) and 16 s (bands at 78 k-points) on 16 vCPUs (AMD EPYC).", "Our DFT code, r²SCAN single point with band energies (20 atoms, 20 k-points, bands at 10 k-points): 10 s on 4 vCPUs (AMD EPYC).", "Our DFT code, HSE06 single point with band energies (20 atoms, 24 k-points, bands at 2 k-points): 2.1 min on 32 vCPUs (AMD EPYC).", "Our DFT code, r²SCAN single point with band energies (20 atoms, 40 k-points, bands at 4 k-points): 20 s on 4 vCPUs (AMD EPYC).", "Our DFT code, r²SCAN DFPT Γ-point phonons, permittivity and Born charges with their ground state (20 atoms, 32 k-points, further k-points of its own for the field's response): 88 s on 16 vCPUs (AMD EPYC).", "Our DFT code, r²SCAN DFPT Γ-point phonons with their ground state (20 atoms, 120 k-points): 2.5 min on 16 vCPUs (AMD EPYC).", "pydefect, finite-size charge corrections, 15 runs: 3 to 5 s each on 4 vCPUs (AMD EPYC), summing to 52 s.", "Its runs, timed or not, include those on the perfect crystal, and the semilocal search for the defect's structures."]}}